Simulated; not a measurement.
{"formula": "Y2Pt8As", "space_group": "Amm2", "property": "electric field gradients and quadrupole couplings", "method": {"name": "r²SCAN", "program": "dft", "known_error": "In our tests on 74 crystals, 83 quadrupole couplings of various elements lay typically 10% from the measured ones, and within 25% four times in five, though small ones can be far off."}, "notes": ["The gradients are for atoms at rest. Vzz is the tensor's principal value of largest size. A coupling is the size of eQVzz/h, for the isotope's tabulated quadrupole moment Q (Stone, IAEA, INDC(NDS)-0833, 2021). A site's number counts its element's sites in the structure's order.", "Spin–orbit coupling is left out, which can move the gradients at and beside Pt. In our tests it moved some heavy elements' by next to nothing, and Bi's in Bi₂Se₃ by over half."], "caution": "Some of these results are doubtful; see the notes after them.", "structure": {"cell": {"a": 4.264, "b": 17.336, "c": 5.482}, "sites": [["Y", "4d", 0, 0.1285, 0], ["Pt", "2a", 0, 0, 0.4318], ["Pt", "2b", 0.5, 0, 0.101], ["Pt", "4d", 0, 0.2018, 0.4843], ["Pt", "4e", 0.5, 0.1127, 0.4469], ["Pt", "4e", 0.5, 0.2463, 0.7331], ["As", "2b", 0.5, 0, 0.6869]], "relaxed_in": "r²SCAN", "starting_structure": "a calculated one, made by putting other elements into a structure from the Materials Project or the Crystallography Open Database and relaxing it with the learned potential PET-OMat"}, "values": {"sites": {"Y": {"Vzz_1e21_V_per_m2": -5.44, "asymmetry": 0.36}, "Pt1": {"Vzz_1e21_V_per_m2": null}, "Pt2": {"Vzz_1e21_V_per_m2": null}, "Pt3": {"Vzz_1e21_V_per_m2": null}, "Pt4": {"Vzz_1e21_V_per_m2": null}, "Pt5": {"Vzz_1e21_V_per_m2": null}, "As": {"Vzz_1e21_V_per_m2": 8.85, "asymmetry": 0.57, "Vzz_axis": "along a", "isotope": "75As", "quadrupole_coupling_size_MHz": 66.5, "highest_NQR_line_MHz": 35.0}}}, "ground_state": {"method": "r²SCAN", "program": "dft", "energy_above_hull_meV_per_atom": 24, "magnetic_order": "none"}, "notes_on_the_results": {"notes": ["In 10²¹ V/m², Vzz comes out as +4.24 (asymmetry 0.80) at Pt1, −9.06 (asymmetry 0.26) at Pt2, −21.8 (asymmetry 0.22) at Pt3, +9.99 (asymmetry 0.68) at Pt4 and −16.7 (asymmetry 0.96) at Pt5. That isn't given as a value, since it's what is left of large parts that cancel, on which our codes have disagreed.", "By Löwdin's projections, As's p orbital along the axis of Vzz holds 1.18 electrons, and the two across it 1.19 each on average. These counts move charge from anions to cations, so they compare only between sites with like neighbours, and to about 0.03 electron. In our tests an imbalance of under 0.2 electron followed the gradient poorly.", "At Y, a coarser mesh of k-points may change the gradient by up to a quarter, or by 0.04 × 10²¹ V/m² where it is small.", "Where the asymmetry is near 1, Vzz's sign and axis say little."]}, "run_times": {"this_property": ["r²SCAN single point with electric field gradients (11 atoms, 972 k-points): 28 s on 16 vCPUs (AMD EPYC).", "r²SCAN single point with electric field gradients (11 atoms, 432 k-points): 33 s on 4 vCPUs (AMD EPYC).", "r²SCAN single point (11 atoms, 432 k-points): 65 s on 4 vCPUs (AMD EPYC).", "Together these used 14 vCPU-minutes."]}}